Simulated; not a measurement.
{"formula": "Sr2Pt3AuSi4", "space_group": "P-4m2", "property": "optical response and colour of a metal", "method": {"name": "r²SCAN", "program": "dft", "known_error": "In our tests on 21 metals, its reflectance near 633 nm missed the measured one by 4 percentage points in the median, but by 19 to 28 in copper, TiN and AuAl₂, and in an earlier test by 38 in VN."}, "notes": ["The spectrum is that of independent particles, without local fields or spin–orbit coupling. The free electrons' damping isn't calculated, but taken as 0.1 eV. The transitions between bands are smeared by 0.1 eV, and their lifetimes, which would smooth peaks and dips, are left out.", "A reflectance is a flat surface's at normal incidence, and the colour is that of its mirror reflection in daylight. They and ε are means over polarisations. The film is free-standing and has that mean ε, and the sunlight is AM1.5G. The sphere is far smaller than the wavelength, and a value for a range is a mean over photon energy.", "The lowest plasmon is taken as the first energy at which ε₁ rises through zero with an ε₂ under 2, or under 5 if that zero is sharp. The strongest peak of energy loss can lie far higher. Over 8 eV ε₁ often grazes zero, so the plasmon can be many eV wide, and another zero could have counted. Its energy hasn't been tested against measurement."], "structure": {"cell": {"a": 4.336, "c": 9.931}, "sites": [["Sr", "2g", 0, 0.5, 0.2552], ["Pt", "1a", 0, 0, 0], ["Pt", "2g", 0, 0.5, 0.619], ["Au", "1b", 0.5, 0.5, 0], ["Si", "1c", 0.5, 0.5, 0.5], ["Si", "1d", 0, 0, 0.5], ["Si", "2g", 0, 0.5, 0.8671]], "relaxed_in": "r²SCAN", "starting_structure": "a calculated one from the Alexandria database"}, "values": {"unscreened_plasma_energy_of_free_electrons_eV": 4.77, "least_unscreened_plasma_energy_over_polarisations_eV": 2.35, "polarisation_of_plasmon_and_onset": "across c", "lowest_plasmon_eV": 15.57, "interband_onset_eV": null, "reflectance_percent": {"450 nm": 49, "550 nm": 59, "633 nm": 63, "650 nm": 64}, "permittivity_at_633_nm": {"ε1": -8.8, "ε2": 12}, "interband_ε2": {"0.5 eV": 69, "0.75 eV": 51, "1 eV": 39, "1.25 eV": 25, "1.5 eV": 19, "2 eV": 11, "3 eV": 7.4, "5 eV": 6.3}, "plasmonic_quality_−ε1/ε2_at_633_nm": 0.73, "colour_CIELAB": {"L*": 81, "a*": 1, "b*": 9, "C*": 9}, "sunlight_absorbed_by_an_opaque_piece_percent": 35, "daylight_through_a_10_nm_film_percent": 38, "width_of_hyperbolic_range_eV": 0.0, "absorption_of_a_small_sphere_in_water_um2_per_um3": {"400 to 700 nm": 29, "700 to 1350 nm": 5.0}, "mean_interband_ε2_from_800_to_2500_nm": 39}, "ground_state": {"method": "r²SCAN", "program": "dft", "energy_above_hull_meV_per_atom": 21, "magnetic_order": "none"}, "notes_on_the_results": {"notes": ["The free electrons' plasma energy is 4.77 eV (5.6 across c and 2.3 along c). The plasmon is given for light polarised across c, where the crystal conducts best. That polarisation's ε₁ first rises through zero at 3.87 eV, but with an ε₂ of 5.0 that is too damped to count as a plasmon. The lowest zero that is sharp, or has little loss, is the plasmon at 15.57 eV.", "Up to 8 eV, the mean ε₂ of the transitions between bands has a local peak of 6.7 at 6.4 eV. For light polarised across c, the ε₂ of the transitions between bands is already over 1 at 0.3 eV, the lowest energy that is looked at, so no onset is given. A clear window, in which it stays under 1 just above the plasmon, is looked for only where the plasmon lies under 5 eV.", "At 633 nm, by axis, ε is −6.1 + 12i across c and −14 + 13i along c. Depending on the polarisation, it reflects 58% across c and 73% along c, a contrast of 15 points.", "Between 0.5 and 5 eV, a small sphere of it in water absorbs with its most prominent peak at 3.68 eV, where its cross-section for each volume is 49 μm² per μm³ and ε is −0.94 + 5.4i for the polarisation that absorbs most. The sphere's plasmon needs ε₁ near −3.5 and a small ε₂.", "From 3.22 eV to 3.87 eV, ε₁ is negative for one polarisation and positive for another, and that is the widest of several such stretches. But to count as hyperbolic it has to be larger in size than ε₂ in both, and no such range is 0.05 eV wide. Within that stretch it comes nearest at 3.35 eV, where ε is −2.5 + 6.2i across c and 1.2 + 3.2i along c."]}, "run_times": {"this_property": ["r²SCAN single point with independent-particle optics (10 atoms, 294 k-points, 147-point k-mesh for the optics, 138 bands, k·p interpolation between the k-points): 84 s on 4 vCPUs (AMD EPYC)."]}}